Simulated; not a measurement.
{"formula": "HfZr2C3", "space_group": "P-3m1", "property": "phonon-limited electrical resistivity", "method": {"name": "Harmonic phonons and their coupling to the electrons by linear response in PBEsol, with spin–orbit coupling, and then the Boltzmann equation, whose result our own script scales to the converged plasma energy", "program": "dft", "known_error": "In our tests on 16 heavy metals it gave 0.6 to 1.3 times the measured resistivities, and typically 0.85 times."}, "notes": ["Hf and Zr are ordered here on sites with like surroundings, over which a real sample may mix them at random. The resistivity is the ordered model's. Scattering by disorder is left out, and can far outweigh the phonons', so the disordered alloy's may be many times higher.", "The mesh of phonons stands for a supercell 14 Å wide. The electrons' smearing of 0.4 eV, with which the phonons were calculated, can hide a weak charge-density wave. For the sums over the Fermi surface, the phonons and their coupling were interpolated onto a much denser mesh.", "The resistivity that is given without an axis is the inverse of the conductivity's mean over directions, the mean free path is a mean too, and the plasma energy a root mean square.", "In our tests on 19 superconductors, which were without spin–orbit coupling, λ in PBEsol missed the value inferred from experiment by a factor of 1.4 on average.", "It's in PBEsol since we don't run r²SCAN's linear response with spin–orbit coupling."], "caution": "Some of these results are doubtful; see the notes after them.", "values": {"resistivity_300K_microohm_cm": 15, "resistivity_by_axis_300K_microohm_cm": {"a": 15, "c": 15}, "resistivity_rise_300K_percent_per_K": 0.52, "resistivity_77K_microohm_cm": 0.87, "resistivity_of_8nm_wire_along_best_of_three_axes_300K_microohm_cm": 58, "current_weighted_mean_free_path_300K_nm": 25, "drude_lifetime_300K_fs": 32, "electronic_thermal_conductivity_by_wiedemann_franz_300K_W_per_m_K": 48, "plasma_energy_eV": 3.2, "plasma_energy_by_axis_eV": {"a": 3.1, "c": 3.2}, "root_mean_square_fermi_speed_1e6_m_per_s": 0.63, "states_of_both_spins_at_fermi_level_per_eV_per_atom": 0.12, "electron_phonon_coupling_lambda": 0.16, "transport_electron_phonon_coupling": 0.18, "phonon_energy_below_which_half_of_the_transport_coupling_lies_meV": 58, "phonon_energy_below_which_half_of_the_resistivity_at_77K_lies_meV": 19}, "structure": {"cell": {"a": 3.315, "c": 8.122}, "sites": [["Hf", "1a", 0, 0, 0], ["Zr", "2d", "1/3", "2/3", 0.3321], ["C", "1b", 0, 0, 0.5], ["C", "2d", "1/3", "2/3", 0.8365]], "relaxed_in": "r²SCAN", "starting_structure": "a calculated one from the Open Quantum Materials Database"}, "ground_state": {"method": "r²SCAN", "program": "dft", "energy_above_hull_meV_per_atom": 3, "magnetic_order": "none"}, "notes_on_the_results": {"notes": ["The values aren't for the structure given, but for the one to which it relaxes again in PBEsol without spin–orbit coupling, where its volume is 2.6% smaller.", "In μΩ cm, the resistivity is 1207 times the transport coupling, λ_tr, over the square of the plasma energy in eV, times 0.74 for how fully 300 K excites the phonons, and times 0.96 for the rest: the current favours the states that scatter least, and the bands change within kT of the Fermi level. The rise with temperature and the value at 77 K are by Ziman's formula, which at 77 K lay 10 to 80% above the full Boltzmann equation in our tests.", "The wire is a square one along c, the best of three directions at right angles, whose walls scatter every electron diffusely. Wires in other directions may differ: in our two tests on cubic metals, they gave up to 7% more in NiAl, and about twice as much in ReO₃.", "The mean free path isn't scaled to the converged plasma energy, and its convergence with the mesh for the Fermi surface wasn't checked. With an eighth of the points on the mesh for the Fermi surface, the resistivity comes out within 1%, and the wire's differs by 1%. The full mesh's density of states is within 3% of the converged one. The phonons' own mesh wasn't refined. At q = (0, 0, 0.5) and q = (0.5, 0, 0.5) in the reciprocal axes of the cell that is given, where a distortion would double the primitive cell, the phonons are merely interpolated, so an instability there could be missed."]}, "run_times": {"this_property": ["PBEsol single point, 2 runs (6 atoms): 3 s (144 k-points) and 4 s (1,125 k-points) on 4 vCPUs (Intel Xeon 6975P-C).", "PBEsol relaxation (6 atoms, 605 k-points, 6 steps): 8 s on 4 vCPUs (Intel Xeon 6975P-C).", "PBEsol+SOC DFPT electron–phonon coupling with its ground state, Boltzmann resistivity and Eliashberg equations (6 atoms, 288 k-points, 36-point q-mesh, 7,776-point fine k- and q-mesh): 68 min on 60 vCPUs (AMD EPYC).", "Together these used 68 vCPU-hours."]}}